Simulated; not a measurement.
{"formula": "Pu2O2S", "space_group": "P-3m1", "property": "a calculation that gave no result", "of": {"calculation": "the electrons' response", "settings": {"functional": "hse06"}}, "method": {"name": "the electrons' response in HSE06, for the crystal as relaxed in r²SCAN", "program": "dft"}, "notes": ["The remaining notes are on the crystal's structure and ground state.", "A partly filled 5f shell has several states in r²SCAN, and a calculation can end in one that is up to 0.1 eV per atom above the lowest, with another gap and another ranking of the magnetic orders.", "r²SCAN puts the filled 5f levels of plutonium too high and the empty ones too low, so the real gap may be much wider than r²SCAN's, as it was by 1.5 to 2 eV in our tests of three dioxides.", "The ground state's two gaps alone don't show whether spin–orbit coupling has inverted the bands.", "With spin–orbit coupling a gap in r²SCAN is usually too narrow, unless the bands are inverted, so it needn't be nearer the real one than the gap without.", "r²SCAN can choose the wrong magnetic order, or give one to a crystal that really has none."], "caution": "The crystal's structure or ground state is in some doubt; see the notes after the results.", "structure": {"cell": {"a": 3.917, "c": 6.78}, "sites": [["Pu", "2d", "1/3", "2/3", 0.2791], ["O", "2d", "1/3", "2/3", 0.6251], ["S", "1a", 0, 0, 0]], "relaxed_in": "r²SCAN", "starting_structure": "a measured one from the Crystallography Open Database"}, "ground_state": {"method": "r²SCAN", "program": "dft", "energy_above_hull_meV_per_atom": 0, "magnetic_order": "antiferromagnetic"}, "notes_on_the_results": {"notes": ["The hybrid's run starts from a semilocal one with whole bands filled, and that did not reach self-consistency, as can happen where it has no gap.", "The remaining notes are on the crystal's structure and ground state.", "The ground state's moments on plutonium are the spins alone, without the orbital moments that spin–orbit coupling brings. The real moments on plutonium, and their order, may be quite different, or they may vanish.", "In its magnetic order, a distortion strains the crystal by up to 0.2% and shifts atoms by up to 0.05 Å, which is averaged out in the structure that is given."]}, "run_times": {"this_calculation": ["HSE06 single point (20 atoms, 36 k-points, spin-polarised): 73 min on 16 vCPUs (AMD EPYC).", "HSE06 DFPT permittivity and Born charges with their ground state, with its SCF unconverged, 2 runs (20 atoms, 36 k-points, spin-polarised): 1.7 to 3.5 min each on 32 vCPUs (AMD EPYC).", "Together these used 22 vCPU-hours."]}}